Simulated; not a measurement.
{"formula": "Ba6Ru2ON6", "space_group": "R-3", "property": "orbital make-up of the electronic states", "method": {"name": "r²SCAN, with Löwdin's projections of the states", "program": "our DFT code", "known_error": "In our tests on 61 crystals, our DFT code and VASP agreed within 0.05 eV on a centre and 1 point on a share nine times in ten, but another choice of orbitals often changes a share by 10 to 60% of itself, and typically moves a centre by 0.1 eV, or by 0.3 for an early metal's d and 0.7 for a metal's p."}, "notes": ["Our DFT code projects the states on free atoms' orbitals, made orthogonal by Löwdin's method, and our own script averages over energy, so counts and shares are approximate.", "A shell's centre is the mean energy of the middle 80% of its filled states, over all its element's atoms, and its marks are the means around their 10% and 90% points. Its count includes its share of the bonds, so a formally empty shell has one too.", "What a shell has below the lowest energy that is counted, as in the 2s bands of N, O and F, is left out, so its count can be short.", "Energies are from the Fermi level, and states are counted down to −12 eV, or −17 for Ba 5p. A shell may have gaps between its marks, so its centre is a mean and needn't be a level. Weight in a distant band can pull a mark far out, and the centre too.", "Densities of states are of both spins, and are converged to about 5%, except beside narrow peaks and in dips. Those at the Fermi level are averaged over about 0.1 eV, so beside a steep edge they take in its tail.", "The rest of the states lies in shells that aren't named, such as most elements' outer s, or in no orbital, as between the atoms. Most metals' empty p shells aren't projected on, so their neighbours' counts and shares take in part of that weight.", "The empty d shell of Ba is projected on for the shares, and not for the counts.", "The d shell of Ba is wide enough to take in part of the neighbours' states, so its weight at the Fermi level can be too high.", "These states are calculated without spin–orbit coupling, which would split Ba 5p.", "The remaining notes are on the crystal's structure and ground state.", "r²SCAN can give a metal moments that are too large, or that the real one lacks, and can choose the wrong order."], "caution": "The crystal's structure or ground state is in some doubt; see the notes after the results.", "values": {"filled_shells": {"Ba 5p": {"electrons_per_atom": 5.9, "centre_eV": -13.19, "lower_mark_eV": -14.3, "upper_mark_eV": -12.6}, "Ru 4d": {"electrons_per_atom": 6.1, "centre_eV": -3.86, "lower_mark_eV": -5.4, "upper_mark_eV": -0.7}, "O 2p": {"electrons_per_atom": 5.3, "centre_eV": -3.25, "lower_mark_eV": -3.4, "upper_mark_eV": -2.9}, "N 2p": {"electrons_per_atom": 4.3, "centre_eV": -3.09, "lower_mark_eV": -5.1, "upper_mark_eV": -1.4}}, "states_at_the_fermi_level_per_eV_per_atom": null, "mean_states_per_eV_per_atom_in_ranges_from_the_fermi_level": {"−1.5 to 0 eV": 0.19, "−0.3 to 0 eV": 0.89, "0 to 0.3 eV": 0.22, "0 to 1.5 eV": 0.28}, "shares_at_the_fermi_level_percent": {"N 2p": 41, "Ru 4d": 38, "Ba 5d": 15, "O 2p": 1, "the rest": 5}, "states_at_the_fermi_level_per_eV_per_atom_of_its_element": null}, "structure": {"cell": {"a": 8.046, "c": 17.295}, "sites": [["Ba", "18f", 0.016, 0.4289, 0.7478], ["Ru", "6c", 0, 0, 0.2492], ["O", "3a", 0, 0, 0], ["N", "18f", 0.0088, 0.2301, 0.2478]], "relaxed_in": "r²SCAN", "starting_structure": "a calculated one, made by putting other elements into a structure from the Materials Project or the Crystallography Open Database and relaxing it with the learned potential PET-OMat"}, "ground_state": {"method": "r²SCAN", "program": "our DFT code", "energy_above_hull_meV_per_atom": 0, "magnetic_order": "antiferromagnetic"}, "notes_on_the_results": {"notes": ["No value is given for the states at the Fermi level, since the states vary too steeply with energy there for an average to describe them.", "Within 1.5 eV of the Fermi level the density of states, per eV and atom and averaged over about 0.1 eV, is highest (1.00) at −0.10 eV. It stays above half of that from −0.23 to +0.03 eV. Unaveraged, it is under 0.002, as in a gap or a very light band, from about −1.38 to −0.28 eV.", "The remaining notes are on the crystal's structure and ground state.", "The ground state's Fermi level lies below a gap of about 0.6 eV, with 2 holes between them for every 30 atoms.", "The ground state leaves out spin–orbit coupling, which is strong on Ru, and can change or remove the moments, and with them the order and any gap."]}, "run_times": {"this_property": ["Our DFT code, r²SCAN single point with density of states, 2 runs (30 atoms, 5×5×5 k-mesh, 10×10×10 k-mesh for the density of states, spin-polarised): 2.1 to 2.8 min each on 16 vCPUs (AMD EPYC).", "Of these, the runs added for the analysis of the shells (methods run: r²SCAN) used 44 vCPU-minutes.", "Of these, the runs added for the analysis of the Fermi level (methods run: r²SCAN) used 34 vCPU-minutes.", "A calculation may also rest on runs that weren't added for it."]}}